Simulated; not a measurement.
{"formula": "Ca3Pd2Zn7", "space_group": "R-3m", "property": "electric field gradients and quadrupole couplings", "method": {"name": "r²SCAN", "program": "our DFT code", "known_error": "In our tests on 74 crystals, 83 quadrupole couplings of various elements lay typically 10% from the measured ones, and within 25% four times in five, though small ones can be far off."}, "notes": ["The gradients are for atoms at rest. Vzz is the tensor's principal value of largest size. A coupling is the size of eQVzz/h, for the isotope's tabulated quadrupole moment Q (Stone, IAEA, INDC(NDS)-0833, 2021). A site's number counts its element's sites in the structure's order.", "The gradient at Pd is what is left of large parts that cancel. In our repeats of gradients over 0.3 × 10²¹ V/m² that passed our other checks, our DFT code's and VASP's sizes differed by over a quarter at 3 of 36 sites of Pd and 12 of 55 of Pt."], "caution": "Some of these results are doubtful; see the notes after them.", "values": {"sites": {"Ca1": {"Vzz_1e21_V_per_m2": 3.56, "asymmetry": 0.0, "isotope": "43Ca", "quadrupole_coupling_size_MHz": 3.51, "highest_NQR_line_MHz": 0.753}, "Ca2": {"Vzz_1e21_V_per_m2": 0.39, "asymmetry": 0.0, "isotope": "43Ca", "quadrupole_coupling_size_MHz": 0.384, "highest_NQR_line_MHz": 0.082}, "Pd": {"Vzz_1e21_V_per_m2": -1.42, "asymmetry": 0.0, "isotope": "105Pd", "quadrupole_coupling_size_MHz": 22.7, "highest_NQR_line_MHz": 6.81}, "Zn1": {"Vzz_1e21_V_per_m2": 0.72, "asymmetry": 0.0, "Vzz_axis": "along c", "isotope": "67Zn", "quadrupole_coupling_size_MHz": 2.11, "highest_NQR_line_MHz": 0.634}, "Zn2": {"Vzz_1e21_V_per_m2": 3.67, "asymmetry": 0.52, "Vzz_axis": "at right angles to c", "isotope": "67Zn", "quadrupole_coupling_size_MHz": 10.8, "highest_NQR_line_MHz": 3.1}}}, "structure": {"cell": {"a": 5.426, "c": 25.933}, "sites": [["Ca", "3a", 0, 0, 0], ["Ca", "6c", 0, 0, 0.1448], ["Pd", "6c", 0, 0, 0.3326], ["Zn", "3b", 0, 0, 0.5], ["Zn", "18h", 0.1683, 0.8317, 0.2528]], "relaxed_in": "r²SCAN", "starting_structure": "a calculated one from the Alexandria database"}, "ground_state": {"method": "r²SCAN", "program": "our DFT code", "energy_above_hull_meV_per_atom": 39, "magnetic_order": "none"}, "notes_on_the_results": {"notes": ["At Zn1, a coarser mesh of k-points changes the gradient by 5%.", "At Ca1, Ca2 and Pd, a coarser mesh of k-points may change the gradient by up to a quarter, or by 0.04 × 10²¹ V/m² where it is small."]}, "run_times": {"this_property": ["Our DFT code, r²SCAN single point with electric field gradients (12 atoms, 864 k-points): 12 s on 16 vCPUs (AMD EPYC).", "Our DFT code, r²SCAN single point with electric field gradients (12 atoms, 500 k-points): 15 s on 4 vCPUs (AMD EPYC).", "Together these used 4.2 vCPU-minutes."]}}